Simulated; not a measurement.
{"formula": "SrIrO4", "space_group": "Cmc2_1", "property": "magnetic ground state among collinear orders", "method": {"name": "r²SCAN", "program": "dft", "known_error": "On insulators without a U in our tests, it told rightly whether a magnet has a net moment or is an antiferromagnet in 124 of 135, missed measured ordered moments by 0.4 μB on average, and gave an order to 9 of 22 that really have none. Its competing phases and elements may have used one too. Put on one zero, their energies agreed within 0.13 meV per atom in nine of ten, but about one magnetic run in fifty ended in another state."}, "notes": ["The moments are spins alone, and a site's is that within a sphere whose radius is about 0.4 of its atom's shortest bond. That holds only a third to three quarters of a 4d or 5d ion's spin.", "A label such as O2 counts that element's sites, in the structure's order.", "The values with spin–orbit coupling rest on a further run, with no atom moved and the spins started along c. All the others leave it out.", "The ground state's two gaps alone don't show whether spin–orbit coupling has inverted the bands.", "With spin–orbit coupling a gap in r²SCAN is usually too narrow, unless the bands are inverted, so it needn't be nearer the real one than the gap without.", "The magnetic orders were compared without spin–orbit coupling, which is strong on Ir, and can change which is lowest."], "caution": "Some of these results are doubtful; see the notes after them.", "values": {"magnetic_order": "antiferromagnetic", "kind_of_order_is_decided_in_this_method": true, "net_moment_μB_per_formula_unit": 0.0, "site_moments_μB": {"Ir": [0.91, -0.91], "O2": [0.26, -0.26], "O3": [0.39, -0.39], "O4": [0.21, -0.21]}, "with_spin_orbit": {"sizes_of_spin_moments_μB": {"Ir": 0.85, "O": {"from": 0.01, "to": 0.37}}}, "without_it_on_the_same_k_points": {"sizes_of_spin_moments_μB": {"Ir": 0.91, "O": {"from": 0.01, "to": 0.39}}}, "list_of_orders": [{"order": "the ground state's order (spins opposed in none of the Ir–Ir pairs at 3.81 Å, all at 3.87 Å and half at 7.40 Å)", "energy_meV_per_magnetic_atom": -63}, {"order": "spins opposed in half of the Ir–Ir pairs at 3.81 Å, all at 3.87 Å and half at 7.40 Å", "energy_meV_per_magnetic_atom": -60}, {"order": "spins opposed in all of the Ir–Ir pairs at 3.81 Å, all at 3.87 Å and half at 7.40 Å", "energy_meV_per_magnetic_atom": -58}, {"order": "spins opposed in all of the Ir–Ir pairs at 3.81 Å, none at 3.87 Å and none at 7.40 Å", "energy_meV_per_magnetic_atom": -38}, {"order": "parallel spins", "energy_meV_per_magnetic_atom": 0}]}, "structure": {"cell": {"a": 3.831, "b": 14.413, "c": 5.753}, "sites": [["Sr", "4a", 0, 0.1548, 0], ["Ir", "4a", 0, 0.4132, 0.0528], ["O", "4a", 0, 0.0778, 0.5707], ["O", "4a", 0, 0.3035, 0.2306], ["O", "4a", 0, 0.3472, 0.782], ["O", "4a", 0, 0.4687, 0.3846]], "relaxed_in": "r²SCAN", "starting_structure": "a calculated one from the Alexandria database"}, "ground_state": {"method": "r²SCAN", "program": "dft", "energy_above_hull_meV_per_atom": 64}, "notes_on_the_results": {"notes": ["By their coarse meshes of k-points, the list's energies can be several meV off.", "Another structure of this formula, one built by analogy with a form of SrUO₄, in space group Pbcm, lies 51 meV per atom below the crystal.", "Spins are parallel out to 3.81 Å, and opposed in all of the Ir–Ir pairs at 3.83 Å and in all at 5.41 Å. The pairs that O bridges at over 140° are Ir–O–Ir at 3.81 Å (142°), all parallel; and Ir–O–Ir at 3.83 Å (170°), all opposed.", "This is the lowest state found from ten collinear starts. The list's distances and energies, per Ir, are from rougher runs with fewer k-points, on the structure relaxed from parallel spins. With the two compared states relaxed and with the full k-points, this state lies 87 meV per Ir below parallel spins. The list leaves out further states, from −26 up. In the list, the state at 0 is a metal.", "Without a U, the gap in r²SCAN of a compound with moments on an open d shell can be several times too narrow."]}}